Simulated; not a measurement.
{"film": "Mo", "face": "Mo(321)", "precursor": "Mo(CH2CHCH2)Cp(CO)2", "co_reactants": ["CH3OH"], "abbreviations": {"CpH": "cyclopentadiene, C5H6", "Cp": "cyclopentadienyl, C5H5"}, "about": "A calculated cycle of thermal atomic layer deposition (ALD), in growth on one face of the film itself, so it says nothing of nucleation on another material. Its values are calculated, and use a measurement only where they say so. The precursor and the process may never have been tried, and volatility wasn't calculated. * marks an adsorbed species, (g) a gas and (s) a solid. Formulas show which atoms are joined, and no multiple bonds.", "caveat": "In rev-vdW-DF2's tests of this slab with Cl, CO and an adatom, a finer k-mesh than the energies' moved an energy of adsorption by up to 0.02 eV (0.9%), a wider cell (where the site was the same) by 0.010 eV (0.5%), and more held layers by 0.007 eV (0.4%), where the percentages are of those energies' mean size.", "series": ["Thermal ALD on Mo(321) with CH3OH, in which the metal's precursor changes", "Thermal ALD on Mo(321) from Mo(CH2CHCH2)Cp(CO)2, in which the co-reactant changes", "Thermal ALD from Mo(CH2CHCH2)Cp(CO)2 and CH3OH, in which the film or its face changes"], "conditions": "Mo(CH2CHCH2)Cp(CO)2 at 10 Pa for 2 s, then CH3OH at 100 Pa for 10 s, each followed by 5 s in vacuum.", "method": {"slab": "The slab was cut from the crystal at rev-vdW-DF2's lattice (a = 3.149 Å), and is 8.2 Å thick, with its lowest 45% of atoms held. It has narrow (110) terraces, between close-packed steps.", "dft": "Plane-wave PAW DFT in our DFT code. Each adsorbed fragment and each step was calculated alone on a slab about 11 to 14 Å wide. Learned potentials proposed poses and paths, and rev-vdW-DF2 gave the structures and the adsorbates' harmonic vibrations. r²SCAN+rVV10, optB88-vdW and RPBE are single points on those. optB88-vdW is close kin to rev-vdW-DF2, so their agreement shows little. RPBE has no dispersion, and can leave a molecule unbound on those structures, which acts as a false barrier to its landing, so its kinetics means little for bulky precursors.", "network": "The steps were listed by rule: the loss of each ligand, the scissions of small fragments, chosen transfers of H and of ligands, and the ways to volatile products. A step outside that list may be faster. A metal complex or silane that any of our cycles doses is taken only in the pose in which it lands, even where a step makes it on the face. Some have a form that is lower by 0.2 to about 2 eV, so such a step can be far too slow. A larger ligand breaks down only by the one or two routes that a rough search with the learned potential PET-MAD found easiest, and takes H in one order. That choice matters: for one Ru precursor, adding other cycles' carbon fragments cut the growth 7 to 600 times, and the precursor's own deposition thousands of times.", "rates": "Harmonic transition-state theory, on the adsorbates' own modes less a saddle's lowest, with those under 50 cm⁻¹ raised to that, and ideal gases with their full entropy. There's no tunnelling, and equivalent paths count once. Diffusion and a molecule's landing in its adsorbed state are assumed to have no barrier. An atom joins or leaves a solid, with no barrier, as a bare adatom. On a flat face a lone one usually lies well above the solid, so the last ligand may leave more easily at a real step or island. A metal atom can also do so with one of the face's O, as at a kink, and in a further run with one halogen. Either can give etching, which may or may not be real. Where DFT's layers of a compound film's own elements, or of Al or Zn, gather into islands, atoms also pass straight between those and the solids, which can speed etching as well as growth, though a step's values are a lone adatom's. Other atoms first have to leave theirs.", "simulation": "Our own mean-field rate equations, with 15 sites a nm² and nothing fitted to measurements, ran from the clean face for up to 100 cycles. Residues can go on building up for thousands, so even a growth that isn't marked as still changing may later fall, or stop. By-products never return, one with a metal, Si or B but no C or H leaves no faster than its vapour pressure in that functional allows (where it isn't also a reactant, and the calculated solids and 100 Pa of O2 can make it up; RPBE's is often many powers of ten above the others', and can give false etching), and the face keeps its structure. In a cycle, residues stay on top and block the face, and a solid that their chemical potentials favour is only noted. The precursor was also run by itself, on the steps that all its cycles on this face share, and once more with its metal's carbides, nitrides, oxides and phosphides free to grow and one atomic layer of the film within reach. Any carbon of its own can also become graphite, with no barrier, in a third such run, and in no other. In those three its own O, and its N except on a nitride, are crowded as its other fragments are. No other solid has a surface of its own, so the model can miss the growth of an oxide that ends a real window. The cycles ended sooner only where they repeated exactly, or were very slow to integrate. Any others are marked as still changing if their deposit varied by over 5% plus 0.005 atoms a nm² in the last 30, unless they swing. A swing's mean can depend on the time steps. Bare foreign adatoms that are under 1e-20 a site name no solid, unless the face also holds islands of them, or bare carbon chains.", "crowding": "A fragment's binding weakens as in DFT's layers of it, or of one with the same two or more atoms other than H, and steeply beyond the densest, which a small cell can make too sharp for a large ligand. Any other, and NH3, is raised by the layer's spreading pressure times its van der Waals footprint, and if it's volatile by at most its binding. Any attraction in DFT's layers is left out, unless single atoms gather into islands. A gas with a calculated vapour pressure counts as volatile above 1e-4 Pa, a sharp switch that can itself start or stop the growth. Only this cycle's own layers lend their curves, so another cycle on this face may crowd the same fragment differently. A molecule that may lie on top of the layer takes almost no room, so one that evaporates slowly can pile up past a layer. A metal complex's saddle is raised as its reactants are, and any other by the mean of its two sides. There are no hydrogen bonds between unlike species, so NH3 and H2O are hindered too much. In 5678 of our rev-vdW-DF2 calculations of a fragment or a saddle in a layer of another, made after this rule was chosen, the mean rise was 0.52 eV, and 0.80 eV by this rule, whose mean error was 0.50 eV (77% of the rises' mean size). 40% of those layers were of O, CO, Cl or F, and 75% on pure metals. A full layer can jam, since a step's products need their whole size in it, which can give a false lack of growth. Growth can be very sensitive to those sizes: making one residue 7% smaller cut one cycle's a hundredfold, and giving fragments that differ only in H their own sizes, in place of one, moved some onsets by over 200 K, in several functionals alike. The model also assumes that H crowds only H, that bare metal atoms crowd only each other, that a co-reactant's own O, N, halogen, Si, B, Al or Zn species crowd only each other (but for O beside a halide or oxide precursor), and that all the rest crowd each other. In DFT's layers those groups do crowd each other. The assumption stands in for a real layer's defects and for reactions on top of it, so the groups' amounts can add up to more than a real face holds. One further run has a single group. Where a layer was calculated in two cells, and its lone fragment binds more strongly in the wider one than in the narrower, that gain is left out, as is any smaller repulsion."}, "checks_against_measurements": ["This model missed our pass mark against published processes (70% of each outcome right, and temperatures within 50 K, better than guessing their median and 75% in order). So did an earlier version, whose cases guided its changes. It ran at its own doses, on flat faces, and is fitted to no case, but wasn't built blind to any. Growth counted, self-limited or not, at any temperature that the paper tried, unless one foreign solid stayed favoured. The figures are rev-vdW-DF2's. Its new cases are too few for a pass. Of 6 processes that grew the metal, it grew it in 3, but all of those are just old cases with one more dose. In 6 that grew an oxide or a nitride, it grew no metal, but nothing else either. For 7 precursors, its temperatures of decomposition were a mean 219 K from the published ones (42% of the absolute temperature; +162 K with its sign), or 120 K (23%; +40 K) if their carbon can become graphite, against 85 K for guessing their median. Many of the published ones are only upper bounds, and one is disputed. On the old cases, which are no test of the changes, it grew the metal in 19 of the 24 that did (RPBE in 4, and rev-vdW-DF2 in 2 if every adsorbate crowds every other), and wrongly in 3 of the 11 that didn't. It was off by 78 K (16%; +58 K) in 18 lowest reported temperatures of growth, against 47 K for guessing, and by 267 K (50%; +255 K) in 8 of decomposition, or 126 K (24%; +37 K) with graphite, against 86 K. Temperatures outside 50 to 650 °C count as those ends, and without graphite 9 of the 15 precursors didn't decompose below 650 °C. Most of the processes that grew the metal burn the ligands of Ru, Rh or Ir, and none confirms the model's growth from a chloride, or of a silicide or an aluminide.", "Against the tabulated enthalpies of 26 whole reactions of 12 precursors (halides, carbonyls and RuO₄), for each molecule of precursor, the mean absolute error was 1.57 eV (47% of the mean size) in rev-vdW-DF2, 1.59 (47%) in r²SCAN+rVV10, 1.94 (57%) in optB88-vdW and 1.76 (52%) in RPBE. Every one was too far uphill in every method, so the methods' spread doesn't show this error. VASP repeated three of them in all but RPBE, and was a further 0.05 to 0.36 eV uphill (2% to 13% of the error). In rev-vdW-DF2, 93 differences between them of over 0.3 eV (5.1 on average) were 15% off, and 95% had the right sign. So rev-vdW-DF2 missed our pass mark (0.5 eV and 15%). For 3 that burn two precursors' ligands, the mean absolute error was 5.53 eV (8.9% of the mean size) in rev-vdW-DF2, 4.46 (7.1%) in r²SCAN+rVV10, 5.67 (9.1%) in optB88-vdW and 4.88 (7.8%) in RPBE. So rev-vdW-DF2 missed our pass mark (the same).", "Against 15 barriers of small molecules on Ru, Rh, Ir and NiAl, derived from measurements (three are those of functionals that match molecular beams, one of them RPBE), the mean absolute error was 0.41 eV (46% of the mean size) in rev-vdW-DF2, 0.50 (55%) in r²SCAN+rVV10, 0.35 (39%) in optB88-vdW and 0.16 (18%) in RPBE. On average rev-vdW-DF2 put the 7 from the gas 0.56 eV (77%) too low, the 5 splittings on the surface 0.29 eV (31%) too low and the 3 recombinations 0.28 eV (22%) too high. In rev-vdW-DF2, 29 differences between them of over 0.2 eV (0.87 on average) were 58% off, and 86% had the right sign. So rev-vdW-DF2 missed our pass mark (0.2 eV and 25%, with differences under 50% off and 85% right in sign). RPBE met it. Trends between faces are barely tested. No measured case had a halogen, a precursor or a large ligand, or was on Mo or a silicide.", "Against 9 binding energies of H, O and small molecules on Ru, Rh and Ir, derived from measurements, the mean absolute error was 0.33 eV (29% of the mean size) in rev-vdW-DF2, 0.49 (43%) in r²SCAN+rVV10, 0.33 (29%) in optB88-vdW and 0.29 (25%) in RPBE. In rev-vdW-DF2, all of them were too strong. RPBE's error is mostly that of NH₃ and two alkanes, which it binds too weakly or not at all. In rev-vdW-DF2, 7 differences between them of over 0.2 eV (0.61 on average) were 25% off, and 100% had the right sign. So rev-vdW-DF2 missed our pass mark (0.2 eV and 25%, with differences under 50% off and 85% right in sign). Trends between faces are barely tested. No measured case had a halogen, a precursor or a large ligand, or was on Mo or a compound."], "this_network": {"fragments": 68, "steps": {"with a saddle": 104, "with no saddle on their lowest proposed path": 2, "with an estimated top": 1}, "layers": 13}, "how_steps_are_given": "Each functional's list is the reaction energy and the barrier (electronic, in eV), and log10 of the rate constant per second at 200, 300 and 400 °C. All are for the bare face, and count from reactants that lie apart, so crowding changes them. A rate is the constant times each reactant's coverage, and a landing's is for one site at its dose's pressure. The bonds and the prefactor are rev-vdW-DF2's, and the prefactor goes with the electronic barrier at 300 °C. The lists of fastest steps rank only scissions, chosen transfers and desorption, and not additions or most other reverse steps, which may be faster.", "cycle": {"simulation": "rev-vdW-DF2's at 400 °C", "outcome": "no growth of Mo, with solid C favoured", "route": "A closed route for one unit of film, which doesn't run at any useful rate. It's pieced together from the commonest steps in any of that simulation's cycles, with a preference for taking up a co-reactant and for ordinary by-products.", "net": {"reaction": "Mo(CH2CHCH2)Cp(CO)2(g) + 1/3 CH3OH(g) → Mo(s) + 8/3 CH2CCH2(g) + 1/3 HCHO(g) + 2 CO(g)", "electronic energy, and free energy at 200, 300 and 400 °C with each gas at 1 bar, in eV": {"rev-vdW-DF2": [5.95, 2.64, 2.03, 1.42], "r²SCAN+rVV10": [6.35, 3.04, 2.43, 1.83], "optB88-vdW": [5.8, 2.49, 1.88, 1.28], "RPBE": [5.0, 1.69, 1.08, 0.47]}, "agreement": "The functionals agree on the sign at 300 °C, where they differ by up to 1.35 eV, or 73% of its mean size.", "by_other_methods": {"about": "Enthalpy at 298 K, partly from measurement. The gases and the solid's free atoms are in each method, in Gaussians, with rev-vdW-DF2's vibrations. The atoms condense by their elements' measured enthalpies of sublimation (CRC Handbook, 2000), and a compound forms from its elements in rev-vdW-DF2. It has no spin–orbit coupling, whose lowering of a heavy atom would put deposition further downhill. No rate or simulation uses it. Against the tabulated enthalpies of 12 reductions of gaseous halides and oxides by H₂, the mean absolute error was 0.46 eV (20% of the mean size) in ωB97M-V, 0.55 (23%) in ωB97M(2) and 0.35 (15%) in CCSD(T). So ωB97M-V missed our pass mark (0.5 eV and 15%). On the 26 reactions by which the slabs' methods were checked, the mean absolute error was 0.72 eV (21% of the mean size) in ωB97M-V, 0.85 (25%) in ωB97M(2) and 0.32 (9.4%) in CCSD(T). On the 3 that burn ligands, the mean absolute error was 1.68 eV (2.7% of the mean size) in ωB97M-V, 1.68 (2.7%) in ωB97M(2) and 0.32 (2.1%) in CCSD(T) (on the 1 that gave a value). No scored case had Rh or Ir.", "enthalpy_at_25_°C_eV": {"CCSD(T)": 4.68, "ωB97M-V": 4.18, "ωB97M(2)": 5.16}}}, "doses": [{"dose": "Mo(CH2CHCH2)Cp(CO)2", "sum": "Mo(CH2CHCH2)Cp(CO)2(g) + 2/3 H* → Mo(s) + 8/3 CH2CCH2(g) + 2 CO(g)", "steps": [{"step": "Mo(CH2CHCH2)Cp(CO)2(g) → Mo(CH2CHCH2)Cp(CO)2*", "rev-vdW-DF2": [-5.69, 0.0, 3.7, 3.7, 3.6], "r²SCAN+rVV10": [-6.36, 0.0, 3.7, 3.7, 3.6], "optB88-vdW": [-5.18, 0.0, 3.7, 3.7, 3.6], "RPBE": [-2.35, 0.0, 3.7, 3.7, 3.6]}, {"step": "Mo(CH2CHCH2)Cp(CO)2* → Mo(CH2CHCH2)(CO)2* + (Cp)*", "rev-vdW-DF2": [-1.44, 0.53, 8.3, 9.2, 9.8], "r²SCAN+rVV10": [-1.68, 0.59, 7.6, 8.6, 9.3], "optB88-vdW": [-1.57, 0.51, 8.4, 9.3, 9.9], "RPBE": [-2.06, 0.44, 9.2, 9.9, 10.5], "bonds_at_the_saddle": "Mo–C 3.49 Å", "log10_prefactor": 13.8}, {"step": "Mo(CH2CHCH2)(CO)2* → Mo(CH2CHCH2)(CO)* + CO*", "rev-vdW-DF2": [-0.01, 0.52, 7.4, 8.3, 8.9], "r²SCAN+rVV10": [0.0, 0.53, 7.2, 8.2, 8.8], "optB88-vdW": [-0.02, 0.57, 6.8, 7.8, 8.5], "RPBE": [-0.06, 0.6, 6.5, 7.5, 8.3], "bonds_at_the_saddle": "Mo–C 3.05 Å", "log10_prefactor": 12.8}, {"step": "Mo(CH2CHCH2)(CO)* → Mo(CO)* + CH2CHCH2*", "rev-vdW-DF2": [0.13, 0.57, 6.6, 7.6, 8.4], "r²SCAN+rVV10": [0.14, 0.59, 6.4, 7.5, 8.2], "optB88-vdW": [0.14, 0.64, 5.8, 7.0, 7.8], "RPBE": [0.15, 0.75, 4.7, 6.1, 7.0], "bonds_at_the_saddle": "Mo–C 3.17 Å", "log10_prefactor": 12.6}, {"step": "(Cp)* → cyclo[CCHCHCHCH]* + H*", "rev-vdW-DF2": [-0.28, 0.66, 6.9, 8.0, 8.7], "r²SCAN+rVV10": [-0.35, 0.7, 6.6, 7.7, 8.4], "optB88-vdW": [-0.29, 0.69, 6.7, 7.7, 8.5], "RPBE": [-0.28, 0.68, 6.7, 7.8, 8.6], "bonds_at_the_saddle": "C–H 1.63 Å", "log10_prefactor": 13.8}, {"step": "cyclo[CCHCHCHCH]* → CHCHCHCHC*", "rev-vdW-DF2": [-0.5, 1.06, 3.4, 5.1, 6.3], "r²SCAN+rVV10": [-0.57, 1.11, 2.9, 4.7, 6.0], "optB88-vdW": [-0.32, 1.24, 1.4, 3.5, 4.9], "RPBE": [0.07, 1.59, -2.3, 0.4, 2.3], "bonds_at_the_saddle": "C–C 1.92 Å", "log10_prefactor": 14.4}, {"step": "CHCHCHCHC* → CHCHC* + C2H2*", "rev-vdW-DF2": [-0.55, 0.79, 5.2, 6.6, 7.6], "r²SCAN+rVV10": [-0.65, 0.81, 5.0, 6.4, 7.4], "optB88-vdW": [-0.61, 0.78, 5.3, 6.7, 7.6], "RPBE": [-0.88, 0.73, 5.9, 7.2, 8.1], "bonds_at_the_saddle": "C–C 1.94 Å", "log10_prefactor": 13.6}, {"step": "CH2CHCH2* → CH2CCH2* + H*", "rev-vdW-DF2": [-0.14, 0.88, 5.3, 6.6, 7.5], "r²SCAN+rVV10": [-0.19, 0.92, 4.9, 6.2, 7.2], "optB88-vdW": [0.03, 1.03, 3.7, 5.3, 6.4], "RPBE": [0.24, 1.26, 1.2, 3.2, 4.7], "bonds_at_the_saddle": "C–H 1.67 Å", "log10_prefactor": 14.3}, {"step": "CHCHC* → CHC* + CH*", "rev-vdW-DF2": [-0.34, 0.89, 4.5, 6.1, 7.2], "r²SCAN+rVV10": [-0.42, 0.95, 3.9, 5.5, 6.7], "optB88-vdW": [-0.24, 1.05, 2.9, 4.7, 6.0], "RPBE": [-0.14, 1.14, 2.0, 3.9, 5.4], "bonds_at_the_saddle": "C–C 1.87 Å", "log10_prefactor": 13.9}, {"step": "Mo(CO)* → Mo* + CO*", "rev-vdW-DF2": [0.22, 0.49, 8.0, 9.0, 9.7], "r²SCAN+rVV10": [0.35, 0.66, 6.2, 7.5, 8.4], "optB88-vdW": [0.16, 0.35, 9.5, 10.2, 10.7], "RPBE": [0.07, 0.07, 12.4, 12.6, 12.8], "bonds_at_the_saddle": "Mo–C 2.79 Å", "log10_prefactor": 13.3}, {"step": "C2H2* → CHC* + H*", "rev-vdW-DF2": [-0.31, 0.71, 7.3, 8.4, 9.2], "r²SCAN+rVV10": [-0.37, 0.75, 6.9, 8.1, 8.9], "optB88-vdW": [-0.28, 0.79, 6.4, 7.7, 8.6], "RPBE": [-0.19, 0.89, 5.4, 6.8, 7.9], "bonds_at_the_saddle": "C–H 1.55 Å", "log10_prefactor": 14.6}, {"step": "CHC* → C2* + H*", "times": "1/3", "rev-vdW-DF2": [-0.21, 0.73, 6.6, 7.7, 8.6], "r²SCAN+rVV10": [-0.31, 0.73, 6.5, 7.7, 8.5], "optB88-vdW": [-0.24, 0.76, 6.2, 7.4, 8.3], "RPBE": [-0.24, 0.77, 6.1, 7.3, 8.2], "bonds_at_the_saddle": "C–H 1.43 Å", "log10_prefactor": 14.1}, {"step": "C2* → 2 C*", "times": "1/3", "rev-vdW-DF2": [0.3, 1.63, -3.6, -0.7, 1.4], "r²SCAN+rVV10": [0.34, 1.74, -4.8, -1.6, 0.6], "optB88-vdW": [0.32, 1.66, -3.9, -0.9, 1.2], "RPBE": [0.36, 1.64, -3.7, -0.7, 1.4], "bonds_at_the_saddle": "C–C 1.97 Å", "log10_prefactor": 13.6}, {"step": "CO* → CO(g)", "times": "2", "rev-vdW-DF2": [2.23, 2.23, -7.3, -3.2, -0.4], "r²SCAN+rVV10": [2.42, 2.42, -9.3, -4.9, -1.8], "optB88-vdW": [2.12, 2.12, -6.1, -2.3, 0.4], "RPBE": [1.59, 1.59, -0.5, 2.4, 4.4], "log10_prefactor": 16.4}, {"step": "C* + H* → CH*", "times": "2/3", "rev-vdW-DF2": [0.18, 0.94, 3.4, 5.2, 6.4], "r²SCAN+rVV10": [0.26, 1.04, 2.5, 4.4, 5.7], "optB88-vdW": [0.19, 0.99, 3.0, 4.8, 6.1], "RPBE": [0.2, 0.96, 3.2, 5.0, 6.2], "bonds_at_the_saddle": "C–H 1.55 Å", "log10_prefactor": 13.5}, {"step": "CHC* + CH* → CHCCH*", "times": "5/3", "rev-vdW-DF2": [0.5, 1.2, 0.1, 2.4, 3.9], "r²SCAN+rVV10": [0.55, 1.27, -0.7, 1.7, 3.4], "optB88-vdW": [0.45, 1.2, 0.1, 2.3, 3.9], "RPBE": [0.39, 1.2, 0.1, 2.3, 3.9], "bonds_at_the_saddle": "C–C 2.02 Å", "log10_prefactor": 12.9}, {"step": "CHCCH* + H* → CH2CCH*", "times": "5/3", "rev-vdW-DF2": [0.4, 0.98, 2.8, 4.6, 5.9], "r²SCAN+rVV10": [0.52, 1.09, 1.6, 3.6, 5.1], "optB88-vdW": [0.39, 1.02, 2.4, 4.3, 5.6], "RPBE": [0.42, 1.0, 2.6, 4.4, 5.8], "bonds_at_the_saddle": "C–H 1.53 Å", "log10_prefactor": 13.2}, {"step": "CH2CCH* + H* → CH2CCH2*", "times": "5/3", "rev-vdW-DF2": [0.77, 1.12, 1.3, 3.3, 4.7], "r²SCAN+rVV10": [0.83, 1.16, 0.8, 2.9, 4.4], "optB88-vdW": [0.81, 1.21, 0.3, 2.5, 4.0], "RPBE": [0.81, 1.22, 0.2, 2.4, 4.0], "bonds_at_the_saddle": "C–H 1.43 Å", "log10_prefactor": 13.1}, {"step": "CH2CCH2* → CH2CCH2(g)", "times": "8/3", "rev-vdW-DF2": [3.04, 3.04, -15.0, -9.3, -5.3], "r²SCAN+rVV10": [3.38, 3.38, -18.5, -12.2, -7.8], "optB88-vdW": [2.8, 2.8, -12.4, -7.1, -3.5], "RPBE": [1.86, 1.86, -2.4, 1.1, 3.6], "log10_prefactor": 17.5}, {"step": "Mo* → Mo(s)", "reaction_energy_eV": {"rev-vdW-DF2": -0.52, "r²SCAN+rVV10": -0.58, "optB88-vdW": -0.5, "RPBE": -0.5}}]}, {"dose": "CH3OH", "sum": "1/3 CH3OH(g) → 1/3 HCHO(g) + 2/3 H*", "steps": [{"step": "CH3OH(g) → CH3OH*", "times": "1/3", "rev-vdW-DF2": [-1.04, 0.0, 5.2, 5.1, 5.1], "r²SCAN+rVV10": [-1.2, 0.0, 5.2, 5.1, 5.1], "optB88-vdW": [-1.05, 0.0, 5.2, 5.1, 5.1], "RPBE": [-0.45, 0.0, 5.2, 5.1, 5.1]}, {"step": "CH3OH* → CH3O* + H*", "times": "1/3", "rev-vdW-DF2": [-1.73, 0.3, 11.7, 11.9, 12.1], "r²SCAN+rVV10": [-1.87, 0.37, 11.0, 11.3, 11.6], "optB88-vdW": [-1.78, 0.32, 11.5, 11.8, 12.0], "RPBE": [-1.7, 0.43, 10.3, 10.8, 11.2], "bonds_at_the_saddle": "O–H 1.30 Å", "log10_prefactor": 14.6}, {"step": "CH3O* → HCHO* + H*", "times": "1/3", "rev-vdW-DF2": [-0.13, 0.72, 6.2, 7.3, 8.0], "r²SCAN+rVV10": [-0.24, 0.7, 6.4, 7.4, 8.2], "optB88-vdW": [-0.03, 0.8, 5.3, 6.6, 7.4], "RPBE": [0.1, 0.79, 5.4, 6.6, 7.5], "bonds_at_the_saddle": "C–H 1.57 Å", "log10_prefactor": 13.6}, {"step": "HCHO* → HCHO(g)", "times": "1/3", "rev-vdW-DF2": [2.52, 2.52, -9.2, -4.6, -1.4], "r²SCAN+rVV10": [2.84, 2.84, -12.5, -7.4, -3.8], "optB88-vdW": [2.46, 2.46, -8.5, -4.0, -0.9], "RPBE": [1.75, 1.75, -1.0, 2.2, 4.4], "log10_prefactor": 17.6}]}]}, "competing_reactions": {"fastest_steps_of_each_reactant_and_ligand": {"Mo(CH2CHCH2)Cp(CO)2*": [{"step": "Mo(CH2CHCH2)Cp(CO)2* → Mo(CH2CHCH2)Cp(CO)* + CO*", "rev-vdW-DF2": [-0.7, 0.5, 8.3, 9.2, 9.9], "r²SCAN+rVV10": [-0.9, 0.5, 8.2, 9.1, 9.8], "optB88-vdW": [-0.75, 0.46, 8.7, 9.5, 10.1], "RPBE": [-1.03, 0.37, 9.6, 10.3, 10.8], "bonds_at_the_saddle": "Mo–C 3.07 Å", "log10_prefactor": 13.6}, {"step": "Mo(CH2CHCH2)Cp(CO)2* → Mo(CH2CHCH2)(CO)2* + (Cp)*", "values": "as above"}, {"step": "Mo(CH2CHCH2)Cp(CO)2* → MoCp(CO)2* + CH2CHCH2*", "note": "Its top is the highest of several saddles.", "rev-vdW-DF2": [-1.09, 0.64, 6.8, 7.9, 8.7], "r²SCAN+rVV10": [-1.23, 0.64, 6.7, 7.8, 8.6], "optB88-vdW": [-1.26, 0.6, 7.2, 8.2, 8.9], "RPBE": [-1.69, 0.71, 6.0, 7.3, 8.1], "bonds_at_the_saddle": "Mo–C 2.42 Å", "log10_prefactor": 13.5}, {"step": "Mo(CH2CHCH2)Cp(CO)2* → Mo(CH2CHCH2)Cp(CO)2(g)", "rev-vdW-DF2": [5.69, 5.69, -42.1, -31.1, -23.4], "r²SCAN+rVV10": [6.36, 6.36, -49.2, -37.0, -28.5], "optB88-vdW": [5.18, 5.18, -36.7, -26.6, -19.6], "RPBE": [2.35, 2.35, -6.6, -1.8, 1.5], "log10_prefactor": 18.9}], "CH3OH*": [{"step": "CH3OH* → CH3O* + H*", "values": "as above"}, {"step": "CH3OH* → CH3* + OH*", "rev-vdW-DF2": [-2.3, 0.79, 6.3, 7.7, 8.6], "r²SCAN+rVV10": [-2.55, 0.77, 6.6, 7.8, 8.8], "optB88-vdW": [-2.31, 0.72, 7.0, 8.2, 9.1], "RPBE": [-2.26, 0.74, 6.8, 8.1, 9.0], "bonds_at_the_saddle": "C–O 2.04 Å", "log10_prefactor": 14.6}, {"step": "CH3OH* → CH2OH* + H*", "rev-vdW-DF2": [-0.6, 0.67, 6.7, 7.6, 8.3], "r²SCAN+rVV10": [-0.74, 0.69, 6.4, 7.4, 8.1], "optB88-vdW": [-0.57, 0.75, 5.8, 6.9, 7.7], "RPBE": [-0.54, 0.83, 4.9, 6.1, 7.0], "bonds_at_the_saddle": "C–H 1.49 Å", "log10_prefactor": 13.5}, {"step": "CH3OH* → CH3OH(g)", "rev-vdW-DF2": [1.04, 1.04, 5.8, 7.6, 8.8], "r²SCAN+rVV10": [1.2, 1.2, 4.1, 6.2, 7.6], "optB88-vdW": [1.05, 1.05, 5.7, 7.5, 8.7], "RPBE": [0.45, 0.45, 12.0, 12.7, 13.1], "log10_prefactor": 16.7}], "CH2CHCH2*": [{"step": "CH2CHCH2* → CH2CCH2* + H*", "values": "as above"}], "(Cp)*": [{"step": "(Cp)* → cyclo[CCHCHCHCH]* + H*", "values": "as above"}], "CO*": [{"step": "CO* → C* + O*", "rev-vdW-DF2": [-1.35, 0.55, 7.0, 7.9, 8.6], "r²SCAN+rVV10": [-1.5, 0.56, 6.8, 7.8, 8.5], "optB88-vdW": [-1.36, 0.54, 7.1, 8.0, 8.7], "RPBE": [-1.21, 0.62, 6.2, 7.3, 8.1], "bonds_at_the_saddle": "C–O 1.81 Å", "log10_prefactor": 12.8}, {"step": "CO* → CO(g)", "values": "as above"}]}, "the_precursor_alone": {"about": "One dose and purge of the precursor on the clean face at 400 °C, in rev-vdW-DF2's simulation.", "gases_given_off_less_taken_up_per_nm2": {"H2(g)": 5.9, "CO(g)": 2.3, "Mo(CH2CHCH2)Cp(CO)2(g)": -1.4, "CH2CCH2(g)": 0.49}, "left_on_each_nm2": {"C*": 4.4, "C2*": 2.9, "O*": 0.51}, "one_of_its_routes": "Mo(CH2CHCH2)Cp(CO)2(g) → Mo(s) + CH2CCH2(g) + 2 CO(g) + 3 H2(g) + 2 C2* + C*", "steps": [{"step": "Mo(CH2CHCH2)Cp(CO)2(g) → Mo(CH2CHCH2)Cp(CO)2*", "values": "as above"}, {"step": "Mo(CH2CHCH2)Cp(CO)2* → Mo(CH2CHCH2)(CO)2* + (Cp)*", "values": "as above"}, {"step": "Mo(CH2CHCH2)(CO)2* → Mo(CH2CHCH2)(CO)* + CO*", "values": "as above"}, {"step": "Mo(CH2CHCH2)(CO)* → Mo(CO)* + CH2CHCH2*", "values": "as above"}, {"step": "(Cp)* → cyclo[CCHCHCHCH]* + H*", "values": "as above"}, {"step": "cyclo[CCHCHCHCH]* → CHCHCHCHC*", "values": "as above"}, {"step": "CHCHCHCHC* → CHCHC* + C2H2*", "values": "as above"}, {"step": "CH2CHCH2* → CH2CCH2* + H*", "values": "as above"}, {"step": "CH2CCH2* → CH2CCH2(g)", "values": "as above"}, {"step": "CHCHC* → CHC* + CH*", "values": "as above"}, {"step": "Mo(CO)* → Mo* + CO*", "values": "as above"}, {"step": "C2H2* → CHC* + H*", "values": "as above"}, {"step": "CHC* → C2* + H*", "times": "2", "values": "as above"}, {"step": "CO* → CO(g)", "times": "2", "values": "as above"}, {"step": "CH* → C* + H*", "rev-vdW-DF2": [-0.18, 0.76, 6.0, 7.2, 8.1], "r²SCAN+rVV10": [-0.26, 0.78, 5.8, 7.1, 8.0], "optB88-vdW": [-0.19, 0.8, 5.6, 6.9, 7.9], "RPBE": [-0.2, 0.76, 6.0, 7.2, 8.1], "bonds_at_the_saddle": "C–H 1.55 Å", "log10_prefactor": 13.9}, {"step": "2 H* → H2*", "times": "3", "rev-vdW-DF2": [1.09, 1.13, 1.6, 3.8, 5.3], "r²SCAN+rVV10": [1.22, 1.23, 0.1, 2.6, 4.3], "optB88-vdW": [1.1, 1.15, 1.4, 3.6, 5.1], "RPBE": [1.1, 1.13, 1.5, 3.7, 5.2], "bonds_at_the_saddle": "H–H 1.11 Å", "log10_prefactor": 13.7}, {"step": "H2* → H2(g)", "times": "3", "rev-vdW-DF2": [0.44, 0.44, 10.3, 11.0, 11.5], "r²SCAN+rVV10": [0.57, 0.57, 8.9, 9.9, 10.5], "optB88-vdW": [0.41, 0.41, 10.6, 11.3, 11.8], "RPBE": [0.27, 0.27, 12.1, 12.5, 12.8], "log10_prefactor": 14.9}, {"step": "Mo* → Mo(s)", "values": "as above"}]}, "by_thermodynamics": {"about": "Each reactant's most favourable overall reaction by itself or with the film, whatever its rate, among the calculated solids and this network's gases, by rev-vdW-DF2's free energy at 300 °C.", "Mo(CH2CHCH2)Cp(CO)2": {"reaction": "20 Mo(s) + Mo(CH2CHCH2)Cp(CO)2(g) → 10 Mo2C(s) + MoO2(s) + 5 H2(g)", "electronic energy, and free energy at 200, 300 and 400 °C with each gas at 1 bar, in eV": {"rev-vdW-DF2": [-9.21, -12.23, -12.58, -12.96], "r²SCAN+rVV10": [-8.45, -11.48, -11.83, -12.21], "optB88-vdW": [-8.87, -11.89, -12.24, -12.62], "RPBE": [-5.31, -8.34, -8.69, -9.06]}, "agreement": "The functionals agree on the sign at 300 °C, where they differ by up to 3.89 eV, or 34% of its mean size."}, "CH3OH": {"reaction": "5/2 Mo(s) + CH3OH(g) → Mo2C(s) + 1/2 MoO2(s) + 2 H2(g)", "electronic energy, and free energy at 200, 300 and 400 °C with each gas at 1 bar, in eV": {"rev-vdW-DF2": [-1.41, -2.13, -2.19, -2.26], "r²SCAN+rVV10": [-1.32, -2.03, -2.09, -2.16], "optB88-vdW": [-1.53, -2.25, -2.31, -2.38], "RPBE": [-0.63, -1.35, -1.41, -1.48]}, "agreement": "The functionals agree on the sign at 300 °C, where they differ by up to 0.90 eV, or 45% of its mean size."}}, "decomposition_in_the_gas": {"method": "Single points in Gaussian bases in our DFT code, on PBE0-D3(BJ) structures, for the single steps that a search with the learned potential OrbMol-v2 found likeliest. Saddles have transition-state theory's rates, and bonds that break without one a ceiling, from rejoining at every collision. The rates are for 10 Pa of the vapour in 100 Pa of N2, and are forward ones alone, so less is lost where the products rejoin. Surfaces, chains and routes of several steps aren't counted, and can be far faster. Against 5 measured rates of silanes' and aluminium alkyls' eliminations at high pressure, the rates were off by a mean factor of 18.1 in ωB97M-V, 19.8 in PBE0-D3(BJ) and 86.0 in r²SCAN-D4. As free-energy barriers, in ωB97M-V, 8 differences between them of over 0.2 eV (0.68 on average) were 29% off, and 100% had the right sign. So ωB97M-V missed our pass mark (tenfold, with differences under 50% off and 85% right in sign). No transition metal's rate was checked, nor the slowing at low pressure. These rates aren't in the simulation.", "Mo(CH2CHCH2)Cp(CO)2": {"fastest_at_400_°C": "Mo(CH2CHCH2)Cp(CO)2 → Mo(CH2CHCH2)Cp(CO) + CO", "log10 of a ceiling on the calculated channels' forward rate per second at 200, 300 and 400 °C": {"ωB97M-V": [-2.1, 1.5, 4.0], "PBE0-D3(BJ)": [-6.0, -1.7, 1.3], "r²SCAN-D4": [-6.8, -2.4, 0.7], "ωB97M(2)": [-4.1, -0.2, 2.6], "CCSD(T)": [-3.4, 0.4, 3.1]}}, "CH3OH": {"fastest_at_400_°C": "CH3OH → CH3 + OH", "log10 of a ceiling on the calculated channels' forward rate per second at 200, 300 and 400 °C": {"ωB97M-V": [-27.2, -20.1, -15.0], "PBE0-D3(BJ)": [-26.3, -19.3, -14.4], "r²SCAN-D4": [-24.5, -17.9, -13.2], "ωB97M(2)": [-27.5, -20.3, -15.2], "CCSD(T)": [-26.8, -19.7, -14.8]}}}}, "simulated_growth": {"about": "Simulated every 25 °C. Growth is the metal's atoms a nm² in the last cycle, and counts from 0.15. It's unlimited, as in chemical vapour deposition, if it's over 30 or if a dose of the precursor by itself still deposits over a quarter as much after 200 to 1,900 s of it, on the shared steps, which lack any traps or routes that this cycle's add. That deposit may then still be changing, by tenfold or more. What one reactant deposits otherwise is named at about that share, and etching is a net loss of the metal. Such rates assume an endless supply of gas. Self-limited growth needn't be saturated, since the cycle may clear the residues that stop a reactant by itself. A window is where growth is self-limited, the metal's share of the deposit is within 9 at.% of the film's, the precursor doesn't go on depositing with its residues, and no foreign solid is named. One is named only if it's favoured at the end of every dose (in unlimited growth, of the precursor's), among the elements and the incomplete set of compounds, nearly all binary, that were calculated. The face also has to hold over one atom a nm² of each of its foreign elements, even if only in whole ligands, so a solid may be favoured within a window too. Of several, the one that gains most for each of its atoms is named, though another may be more stable. All four functionals put every checked deposition from a halide, a carbonyl or RuO4 too far uphill, by about half of its enthalpy's mean size, so a lack of growth, or etching, may be false even where they agree.", "doubt": "In the model all sites are alike, and each fragment and top has the best place that was found, so on this face every site can act as the step's edge, and the terraces have no paths of their own. As the precursor lands, a ligand already lets go of much of its hold on the metal, so its binding includes that, and its first barriers aren't those of the whole molecule. Whether a search finds such a form is partly chance, and can make similar precursors' binding differ by over 2 eV. The precursor's carbon has no sink in the model's main runs, so any that stays shuts the face, and limits the growth by assumption. A lack of deposition by the precursor alone, or a window's upper end, is therefore no sign that it's stable. In the other limit, if its carbon can also become graphite with no barrier, which may be too easy, the precursor alone first goes on depositing at 150 °C in rev-vdW-DF2. Only bare C atoms and chains become graphite, so any other fragments can jam the face, and delay that by over 100 K. Near or below the simulated amounts of C*, DFT's layers rebuild the face or react, so their saturation is unsure, and a real face may go on reacting.", "rev-vdW-DF2": {"outcomes": {"50 to 650 °C": "no growth of Mo, with solid C favoured"}, "°C": [100, 150, 200, 250, 300, 350, 400], "Mo in a cycle": [0, 0, 0, 0, 0, 0, 0], "Mo from the precursor alone, with no sink for its carbon": [0, 0, 0, 0, 0, 0, 0], "Mo from the precursor alone, if its residues can form solids, and its carbon graphite, with no barrier": [0, 0.19, 0.82, 0.11, 0.025, 0.029, 0.89], "C left in broken ligands by its first dose": [6.2, 15, 14, 13, 11, 10, 10], "at_400_°C_where_the_cycles_give_no_growth": {"left_on_each_nm2": {"C2*": 7.7, "O*": 6.3, "C*": 0.39}}}, "r²SCAN+rVV10": {"outcomes": {"50 to 650 °C": "no growth of Mo, with solid C favoured"}, "°C": [100, 150, 200, 250, 300, 350, 400], "Mo in a cycle": [0, 0, 0, 0, 0, 0, 0], "Mo from the precursor alone, with no sink for its carbon": [0.017, 0, 0, 0, 0, 0, 0], "Mo from the precursor alone, if its residues can form solids, and its carbon graphite, with no barrier": [0.029, 0.0068, 1.8, 1.7, 0.14, 0.029, 0.12], "C left in broken ligands by its first dose": [6.0, 12, 14, 14, 12, 11, 11], "at_400_°C_where_the_cycles_give_no_growth": {"left_on_each_nm2": {"C2*": 8.3, "O*": 6.8, "C*": 0.058}}}, "optB88-vdW": {"outcomes": {"50 to 650 °C": "no growth of Mo, with solid C favoured"}, "°C": [100, 150, 200, 250, 300, 350, 400], "Mo in a cycle": [0, 0, 0, 0, 0, 0, 0], "Mo from the precursor alone, with no sink for its carbon": [0.0083, 0, 0, 0, 0, 0, 0], "Mo from the precursor alone, if its residues can form solids, and its carbon graphite, with no barrier": [0.01, 0.36, 0.49, 0.028, 0.024, 0.029, 0.79], "C left in broken ligands by its first dose": [2.2, 15, 15, 12, 11, 10, 9.9], "at_400_°C_where_the_cycles_give_no_growth": {"left_on_each_nm2": {"C2*": 7.5, "O*": 5.9, "C*": 0.26}}}, "RPBE": {"outcomes": {"50 °C": "no growth of Mo, with solid Mo2C favoured", "75 to 500 °C": "no growth of Mo, with solid C favoured", "525 to 650 °C": "no growth of Mo, with solid Mo2C favoured"}, "°C": [100, 150, 200, 250, 300, 350, 400], "Mo in a cycle": [0, 0, 0, 0, 0, 0, 0], "Mo from the precursor alone, with no sink for its carbon": [0, 0, 0, 0, 0.012, 0, 0], "Mo from the precursor alone, if its residues can form solids, and its carbon graphite, with no barrier": [0, 0, 0, 1.2, 3.5, 18, 15], "C left in broken ligands by its first dose": [1.2, 0.19, 1.0, 4.3, 7.1, 9.0, 8.7], "at_400_°C_where_the_cycles_give_no_growth": {"left_on_each_nm2": {"C*": 4.1, "C2*": 3.0, "O*": 1.4}, "most_limiting_step": "None was confirmed. Making HCHO* → HCHO(g) ten times faster both ways raises the growth a few cycles later from 0.00067 to 0.0021, the most of 19 tried that pile up no residue, but that gain fades. Over the last 20 of 200 more cycles the mean growth is 0.00016 with that haste, and 0.00023 without. No other step was followed so long."}}, "rev-vdW-DF2, if every adsorbate crowds every other": {"50 to 650 °C": "no growth of Mo, with solid C favoured"}}, "one_simulated_cycle": {"about": "Cycle 100 of rev-vdW-DF2's simulation at 400 °C, on each nm². Only the largest amounts are given.", "doses": [{"dose": "Mo(CH2CHCH2)Cp(CO)2", "gases_given_off_less_taken_up": {"CO(g)": 0.013}, "left_after_its_purge": {"C2*": 7.7, "O*": 6.2, "C*": 0.39}}, {"dose": "CH3OH", "gases_given_off_less_taken_up": {"H2(g)": 0.34, "CH3OH(g)": -0.3, "HCHO(g)": 0.25, "CO(g)": 0.029}, "left_after_its_purge": {"C2*": 7.7, "O*": 6.3, "C*": 0.39}}]}, "simulated_window_up_to_400_°C": {"rev-vdW-DF2": "none", "r²SCAN+rVV10": "none", "optB88-vdW": "none", "RPBE": "none", "agreement": "No functional has one.", "rev-vdW-DF2, if every adsorbate crowds every other": "none"}}